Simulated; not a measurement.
{"series": "Core levels of the products of the adsorption of AcOH on H-ended (100) faces", "what_changes": "the semiconductor", "about": "These values are gathered from the members' own records, and the series may have further members that aren't given here. A pair of members is compared in the methods that have both. The methods disagree on it if two put it in opposite orders, each by more than any stated margin, and it's otherwise too close to tell if one is within that margin. Signs are counted likewise. A percentage is null where the mean size is within the margin. Agreement between methods doesn't show that they're right.", "quantities": [{"quantity": "O 1s binding energy from the clean face's vacuum level, in eV", "methods_and_checks": ["Plane-wave PAW DFT in VASP 6.6.1, as the difference of total energies with and without a core hole, corrected on a surface for the hole's periodic images. Each functional takes the same structure, which r²SCAN+rVV10 in our DFT code relaxed, mostly from a learned potential's proposal. Each element's binding energies are tied to one measured line, so the functionals' agreement on their size shows little, and it's their changes between members that test them. The runs have a frozen core, and on our test molecules r²SCAN's 2p shifts of Al, Si, P and S were on average 6 to 7% larger than all-electron PySCF's, by up to 0.6 eV, and some metals' were off by as large a share or more. A small shift whose initial- and final-state parts nearly cancel can be off by a larger one. A member with unlike atoms of an element gives the sort that its note names. Unless the quantity names an element, that atom can be of another element from one member to the next, as the one that binds comes first. Outside metals each face has its own zero, its vacuum level, so a change of binding energy between faces includes that of their potentials, and spectra wouldn't show it as it stands. Members can differ in their site and coverage, and their own records have the known errors."], "members": [{"member": "Si(100)-(2×1), with one H on each dimer atom", "note": "1s of O in C2H4O2, bonded to C, and to Si of the surface", "r²SCAN": 536.41, "HSE06": 536.35, "PBEsol": 536.48}, {"member": "Si₀.₅Ge₀.₅(100)-(2×1), with one H on each dimer atom", "note": "1s of O in C2H5O2, bonded to C, and to Si of the surface", "r²SCAN": 536.41, "HSE06": 536.36, "PBEsol": 536.46}], "agreement": {"margin": 0.1, "all methods": {"on_each_member's_sign": {"agree": 2, "disagree": 0}, "on_each_pair's_order": {"agree": 0, "disagree": 0, "too_close_to_tell": 1}}, "HSE06 against r²SCAN": {"on_each_member's_sign": {"agree": 2, "disagree": 0}, "on_each_pair's_order": {"agree": 0, "disagree": 0, "too_close_to_tell": 1}, "mean_difference": -0.055, "mean_absolute_difference_as_percent_of_the_mean_size": 0.0, "mean_absolute_difference_in_changes_between_members_as_percent_of_their_mean_size": null}, "PBEsol against r²SCAN": {"on_each_member's_sign": {"agree": 2, "disagree": 0}, "on_each_pair's_order": {"agree": 0, "disagree": 0, "too_close_to_tell": 1}, "mean_difference": 0.06, "mean_absolute_difference_as_percent_of_the_mean_size": 0.0, "mean_absolute_difference_in_changes_between_members_as_percent_of_their_mean_size": null}}}, {"quantity": "shift from free AcOH's O bonded to C, in eV", "methods_and_checks": ["Plane-wave PAW DFT in VASP 6.6.1, as the difference of total energies with and without a core hole, corrected on a surface for the hole's periodic images. Each functional takes the same structure, which r²SCAN+rVV10 in our DFT code relaxed, mostly from a learned potential's proposal. Each element's binding energies are tied to one measured line, so the functionals' agreement on their size shows little, and it's their changes between members that test them. The runs have a frozen core, and on our test molecules r²SCAN's 2p shifts of Al, Si, P and S were on average 6 to 7% larger than all-electron PySCF's, by up to 0.6 eV, and some metals' were off by as large a share or more. A small shift whose initial- and final-state parts nearly cancel can be off by a larger one. A member with unlike atoms of an element gives the sort that its note names. Unless the quantity names an element, that atom can be of another element from one member to the next, as the one that binds comes first. Outside metals each face has its own zero, its vacuum level, so a change of binding energy between faces includes that of their potentials, and spectra wouldn't show it as it stands. Members can differ in their site and coverage, and their own records have the known errors."], "members": [{"member": "Si(100)-(2×1), with one H on each dimer atom", "note": "1s of O in C2H4O2, bonded to C, and to Si of the surface; counted from free AcOH's O bonded to C", "HSE06": -1.85}, {"member": "Si₀.₅Ge₀.₅(100)-(2×1), with one H on each dimer atom", "note": "1s of O in C2H5O2, bonded to C, and to Si of the surface; counted from free AcOH's O bonded to C", "HSE06": -1.84, "PBEsol": -1.8}]}, {"quantity": "C 1s binding energy from the clean face's vacuum level, in eV", "methods_and_checks": ["Plane-wave PAW DFT in VASP 6.6.1, as the difference of total energies with and without a core hole, corrected on a surface for the hole's periodic images. Each functional takes the same structure, which r²SCAN+rVV10 in our DFT code relaxed, mostly from a learned potential's proposal. Each element's binding energies are tied to one measured line, so the functionals' agreement on their size shows little, and it's their changes between members that test them. The runs have a frozen core, and on our test molecules r²SCAN's 2p shifts of Al, Si, P and S were on average 6 to 7% larger than all-electron PySCF's, by up to 0.6 eV, and some metals' were off by as large a share or more. A small shift whose initial- and final-state parts nearly cancel can be off by a larger one. A member with unlike atoms of an element gives the sort that its note names. Unless the quantity names an element, that atom can be of another element from one member to the next, as the one that binds comes first. Outside metals each face has its own zero, its vacuum level, so a change of binding energy between faces includes that of their potentials, and spectra wouldn't show it as it stands. Members can differ in their site and coverage, and their own records have the known errors."], "members": [{"member": "Si(100)-(2×1), with one H on each dimer atom", "note": "1s of C in C2H4O2, bonded to 2 O and C, and to Si of the surface", "r²SCAN": 291.98, "HSE06": 292.06, "PBEsol": 292.0}, {"member": "Si₀.₅Ge₀.₅(100)-(2×1), with one H on each dimer atom", "note": "1s of C in C2H5O2, bonded to H, 2 O and C", "r²SCAN": 292.58, "HSE06": 292.65, "PBEsol": 292.49}], "agreement": {"margin": 0.1, "all methods": {"on_each_member's_sign": {"agree": 2, "disagree": 0}, "on_each_pair's_order": {"agree": 1, "disagree": 0}}, "HSE06 against r²SCAN": {"on_each_member's_sign": {"agree": 2, "disagree": 0}, "on_each_pair's_order": {"agree": 1, "disagree": 0}, "mean_difference": 0.075, "mean_absolute_difference_as_percent_of_the_mean_size": 0.0, "mean_absolute_difference_in_changes_between_members_as_percent_of_their_mean_size": 1.7}, "PBEsol against r²SCAN": {"on_each_member's_sign": {"agree": 2, "disagree": 0}, "on_each_pair's_order": {"agree": 1, "disagree": 0}, "mean_difference": -0.035, "mean_absolute_difference_as_percent_of_the_mean_size": 0.0, "mean_absolute_difference_in_changes_between_members_as_percent_of_their_mean_size": 18.3}}}, {"quantity": "shift from free AcOH's C bonded to 2 O and C, in eV", "methods_and_checks": ["Plane-wave PAW DFT in VASP 6.6.1, as the difference of total energies with and without a core hole, corrected on a surface for the hole's periodic images. Each functional takes the same structure, which r²SCAN+rVV10 in our DFT code relaxed, mostly from a learned potential's proposal. Each element's binding energies are tied to one measured line, so the functionals' agreement on their size shows little, and it's their changes between members that test them. The runs have a frozen core, and on our test molecules r²SCAN's 2p shifts of Al, Si, P and S were on average 6 to 7% larger than all-electron PySCF's, by up to 0.6 eV, and some metals' were off by as large a share or more. A small shift whose initial- and final-state parts nearly cancel can be off by a larger one. A member with unlike atoms of an element gives the sort that its note names. Unless the quantity names an element, that atom can be of another element from one member to the next, as the one that binds comes first. Outside metals each face has its own zero, its vacuum level, so a change of binding energy between faces includes that of their potentials, and spectra wouldn't show it as it stands. Members can differ in their site and coverage, and their own records have the known errors."], "members": [{"member": "Si(100)-(2×1), with one H on each dimer atom", "note": "1s of C in C2H4O2, bonded to 2 O and C, and to Si of the surface; counted from free AcOH's C bonded to 2 O and C", "r²SCAN": -3.28, "HSE06": -3.42, "PBEsol": -3.16}, {"member": "Si₀.₅Ge₀.₅(100)-(2×1), with one H on each dimer atom", "note": "1s of C in C2H5O2, bonded to H, 2 O and C; counted from free AcOH's C bonded to 2 O and C", "r²SCAN": -2.68, "HSE06": -2.83, "PBEsol": -2.67}], "agreement": {"margin": 0.1, "all methods": {"on_each_member's_sign": {"agree": 2, "disagree": 0}, "on_each_pair's_order": {"agree": 1, "disagree": 0}}, "HSE06 against r²SCAN": {"on_each_member's_sign": {"agree": 2, "disagree": 0}, "on_each_pair's_order": {"agree": 1, "disagree": 0}, "mean_difference": -0.145, "mean_absolute_difference_as_percent_of_the_mean_size": 4.9, "mean_absolute_difference_in_changes_between_members_as_percent_of_their_mean_size": 1.7}, "PBEsol against r²SCAN": {"on_each_member's_sign": {"agree": 2, "disagree": 0}, "on_each_pair's_order": {"agree": 1, "disagree": 0}, "mean_difference": 0.065, "mean_absolute_difference_as_percent_of_the_mean_size": 2.2, "mean_absolute_difference_in_changes_between_members_as_percent_of_their_mean_size": 18.3}}}, {"quantity": "shift from free AcOH's O bonded to H and C, in eV", "methods_and_checks": ["Plane-wave PAW DFT in VASP 6.6.1, as the difference of total energies with and without a core hole, corrected on a surface for the hole's periodic images. Each functional takes the same structure, which r²SCAN+rVV10 in our DFT code relaxed, mostly from a learned potential's proposal. Each element's binding energies are tied to one measured line, so the functionals' agreement on their size shows little, and it's their changes between members that test them. The runs have a frozen core, and on our test molecules r²SCAN's 2p shifts of Al, Si, P and S were on average 6 to 7% larger than all-electron PySCF's, by up to 0.6 eV, and some metals' were off by as large a share or more. A small shift whose initial- and final-state parts nearly cancel can be off by a larger one. A member with unlike atoms of an element gives the sort that its note names. Unless the quantity names an element, that atom can be of another element from one member to the next, as the one that binds comes first. Outside metals each face has its own zero, its vacuum level, so a change of binding energy between faces includes that of their potentials, and spectra wouldn't show it as it stands. Members can differ in their site and coverage, and their own records have the known errors."], "members": [{"member": "Si(100)-(2×1), with one H on each dimer atom", "note": "1s of O in C2H4O2, bonded to H and C; counted from free AcOH's O bonded to H and C", "r²SCAN": -2.53, "HSE06": -2.58, "PBEsol": -2.52}, {"member": "Si₀.₅Ge₀.₅(100)-(2×1), with one H on each dimer atom", "note": "1s of O in C2H5O2, bonded to H and C; counted from free AcOH's O bonded to H and C", "r²SCAN": -2.48, "HSE06": -2.52, "PBEsol": -2.51}], "agreement": {"margin": 0.1, "all methods": {"on_each_member's_sign": {"agree": 2, "disagree": 0}, "on_each_pair's_order": {"agree": 0, "disagree": 0, "too_close_to_tell": 1}}, "HSE06 against r²SCAN": {"on_each_member's_sign": {"agree": 2, "disagree": 0}, "on_each_pair's_order": {"agree": 0, "disagree": 0, "too_close_to_tell": 1}, "mean_difference": -0.045, "mean_absolute_difference_as_percent_of_the_mean_size": 1.8, "mean_absolute_difference_in_changes_between_members_as_percent_of_their_mean_size": null}, "PBEsol against r²SCAN": {"on_each_member's_sign": {"agree": 2, "disagree": 0}, "on_each_pair's_order": {"agree": 0, "disagree": 0, "too_close_to_tell": 1}, "mean_difference": -0.01, "mean_absolute_difference_as_percent_of_the_mean_size": 0.8, "mean_absolute_difference_in_changes_between_members_as_percent_of_their_mean_size": null}}}, {"quantity": "shift from free AcOH's C bonded to 3 H and C, in eV", "methods_and_checks": ["Plane-wave PAW DFT in VASP 6.6.1, as the difference of total energies with and without a core hole, corrected on a surface for the hole's periodic images. Each functional takes the same structure, which r²SCAN+rVV10 in our DFT code relaxed, mostly from a learned potential's proposal. Each element's binding energies are tied to one measured line, so the functionals' agreement on their size shows little, and it's their changes between members that test them. The runs have a frozen core, and on our test molecules r²SCAN's 2p shifts of Al, Si, P and S were on average 6 to 7% larger than all-electron PySCF's, by up to 0.6 eV, and some metals' were off by as large a share or more. A small shift whose initial- and final-state parts nearly cancel can be off by a larger one. A member with unlike atoms of an element gives the sort that its note names. Unless the quantity names an element, that atom can be of another element from one member to the next, as the one that binds comes first. Outside metals each face has its own zero, its vacuum level, so a change of binding energy between faces includes that of their potentials, and spectra wouldn't show it as it stands. Members can differ in their site and coverage, and their own records have the known errors."], "members": [{"member": "Si(100)-(2×1), with one H on each dimer atom", "note": "1s of C in C2H4O2, bonded to 3 H and C; counted from free AcOH's C bonded to 3 H and C", "r²SCAN": -1.88, "HSE06": -1.92, "PBEsol": -1.87}, {"member": "Si₀.₅Ge₀.₅(100)-(2×1), with one H on each dimer atom", "note": "1s of C in C2H5O2, bonded to 3 H and C; counted from free AcOH's C bonded to 3 H and C", "r²SCAN": -1.64, "HSE06": -1.67, "PBEsol": -1.64}], "agreement": {"margin": 0.1, "all methods": {"on_each_member's_sign": {"agree": 2, "disagree": 0}, "on_each_pair's_order": {"agree": 1, "disagree": 0}}, "HSE06 against r²SCAN": {"on_each_member's_sign": {"agree": 2, "disagree": 0}, "on_each_pair's_order": {"agree": 1, "disagree": 0}, "mean_difference": -0.035, "mean_absolute_difference_as_percent_of_the_mean_size": 2.0, "mean_absolute_difference_in_changes_between_members_as_percent_of_their_mean_size": 4.2}, "PBEsol against r²SCAN": {"on_each_member's_sign": {"agree": 2, "disagree": 0}, "on_each_pair's_order": {"agree": 1, "disagree": 0}, "mean_difference": 0.005, "mean_absolute_difference_as_percent_of_the_mean_size": 0.3, "mean_absolute_difference_in_changes_between_members_as_percent_of_their_mean_size": 4.2}}}, {"quantity": "shift from the substrate's own line, of a surface atom that the species has changed, in eV", "methods_and_checks": ["Plane-wave PAW DFT in VASP 6.6.1, as the difference of total energies with and without a core hole, corrected on a surface for the hole's periodic images. Each functional takes the same structure, which r²SCAN+rVV10 in our DFT code relaxed, mostly from a learned potential's proposal. Each element's binding energies are tied to one measured line, so the functionals' agreement on their size shows little, and it's their changes between members that test them. The runs have a frozen core, and on our test molecules r²SCAN's 2p shifts of Al, Si, P and S were on average 6 to 7% larger than all-electron PySCF's, by up to 0.6 eV, and some metals' were off by as large a share or more. A small shift whose initial- and final-state parts nearly cancel can be off by a larger one. A member with unlike atoms of an element gives the sort that its note names. Unless the quantity names an element, that atom can be of another element from one member to the next, as the one that binds comes first. Outside metals each face has its own zero, its vacuum level, so a change of binding energy between faces includes that of their potentials, and spectra wouldn't show it as it stands. Members can differ in their site and coverage, and their own records have the known errors."], "members": [{"member": "Si(100)-(2×1), with one H on each dimer atom", "note": "2p3/2 of surface Si bonded to H and 2 Si, and to O of the species", "r²SCAN": 1.15, "HSE06": 1.13, "PBEsol": 1.01}, {"member": "Si₀.₅Ge₀.₅(100)-(2×1), with one H on each dimer atom", "note": "2p3/2 of surface Si bonded to Si and 2 Ge, and to O of the species", "r²SCAN": 0.82, "HSE06": 0.83, "PBEsol": 0.73}], "agreement": {"margin": 0.1, "all methods": {"on_each_member's_sign": {"agree": 2, "disagree": 0}, "on_each_pair's_order": {"agree": 1, "disagree": 0}}, "HSE06 against r²SCAN": {"on_each_member's_sign": {"agree": 2, "disagree": 0}, "on_each_pair's_order": {"agree": 1, "disagree": 0}, "mean_difference": -0.005, "mean_absolute_difference_as_percent_of_the_mean_size": 1.5, "mean_absolute_difference_in_changes_between_members_as_percent_of_their_mean_size": 9.1}, "PBEsol against r²SCAN": {"on_each_member's_sign": {"agree": 2, "disagree": 0}, "on_each_pair's_order": {"agree": 1, "disagree": 0}, "mean_difference": -0.115, "mean_absolute_difference_as_percent_of_the_mean_size": 11.7, "mean_absolute_difference_in_changes_between_members_as_percent_of_their_mean_size": 15.2}}}]}